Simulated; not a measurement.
{"subject": "Segregation of Ti to the coherent interface of Cu(111) with two sheets of h-BN", "series": ["Guests at the coherent interface of Cu(111) with two sheets of h-BN, in which the guest changes", "Ti at the interfaces of Cu (fcc), in which the other material or the faces that meet changes"], "method": "Plane-wave PAW r²SCAN+rVV10, at a cutoff of 510 eV, with no spin–orbit coupling, zero-point energy or entropy. The periodic cell has 132 sites and one guest for every 0.66 nm² of the interface, 8.7 Å from its images. Its size is fixed, and its second interface, whose atoms are held, is 15.4 Å away across the Cu. The learned potential PET-MAD proposed forms at the interface from 17 starts. r²SCAN+rVV10 relaxed 4 of those forms, mostly the likeliest to be lowest. The perfect crystal, in a cell of 108 sites, was searched likewise. The starts had the guest both on sites and in holes, and an atom that it replaces goes to the perfect crystal. A guest beside a vacancy wasn't tried, and a large one may lie lower there. Nor was it tried on the sites of the BN or inside that, where it may lie lower. Relaxations ran to 0.015 eV/Å, looser than the program's default, on 6 k-points with a Gaussian smearing of 0.25 eV. Each energy is a single point on 37 k-points, at a smearing of 0.15 eV, with a search for lower electronic states, extrapolated to no smearing. In those the program solves a few k-points and interpolates to the rest, which isn't its default, and the search's trials take a coarser mesh. The other cells' meshes are about as dense. The other methods are such single points on r²SCAN+rVV10's lowest structures, scaled to their own volume of Cu: rev-vdW-DF2 (480 eV, lengths × 1.0138) and RPBE+D4 (480 eV, lengths × 0.998). Neighbours are an element's atoms up to 1.25 times as far as its nearest. A segregation energy is a form's energy less that of the guest's lowest form in the perfect crystal, so a negative one means that the interface binds it. Whether the guest would dissolve or precipitate isn't tested.", "known_errors": "In our tests on 6 cases at interfaces, twice the area moved the lowest segregation energy by 0.04 eV on average (8% of the mean size, and at most 0.11 eV), and the change in the work of separation by 0.07 eV on average (8% of the mean size, and at most 0.18 eV). Harder searches on other potentials found a form over 0.05 eV lower, in the bulk or at the interface, in none of 20 random cases, and on the faces in 4 of 20. None of those tests had a compound wire or SiO2. ", "lab_check": "Too few measurements could be compared to pass or fail our segregation energies at interfaces. Against the only one, a loosely measured enthalpy at Al's interface with Al₂O₃, r²SCAN bound the guest too weakly, by 57% of the measured size.", "clean_interface": {"method": "r²SCAN+rVV10", "surface_cells_of_wire_and_partner": [1, 1], "angle_between_their_shortest_lattice_vectors_deg": 0.0, "wire_strain_percent": 0, "partner_principal_strains_percent": [0.7, 0.7], "wire_thickness_A": 15.4, "partner_thickness_A": 6.4, "wire_atoms_in_a_full_layer": 12, "wire_atoms_added_at_the_interface": 0, "wires_outer_layers": [{"atoms": 12, "spacing_from_the_partners_first_layer_A": 3.12}], "pairs_across_the_interface": {"Cu-B": {"shortest_A": 3.44}, "Cu-N": {"shortest_A": 3.13}}, "work_of_separation_J_m2": 0.53, "work_of_parting_one_layer_within_the_wire_J_m2": 3.28, "found_by": "learned potentials' searches over translations and the number of the wire's atoms, with the lowest forms relaxed in r²SCAN+rVV10. The orientation and termination were chosen, and the interface was kept sharp."}, "in_the_perfect_crystal": [{"form": "in place of Cu", "r²SCAN+rVV10": {"site_without_the_guest": {"neighbours": "12 Cu at a mean 2.52 Å", "Voronoi_volume_A3": 11.3}, "guest_to_neighbours_A": {"Cu": [2.56, 2.56, 2.56, 2.56, 2.56, 2.56, 2.56, 2.56, 2.56, 2.56, 2.56, 2.56]}, "guest_Voronoi_volume_A3": 11.9, "largest_move_of_the_host_A": 0.04, "guest_Bader_charge_e": 1.39, "guest_Hirshfeld_moment_muB": 0.0}, "rev-vdW-DF2": {"guest_Hirshfeld_moment_muB": 0.0}, "RPBE+D4": {"guest_Hirshfeld_moment_muB": 0.0}}], "at_the_interface": [{"form": "in place of Cu, 3.6 Å from the plane (the tightest site)", "such_places_per_nm2": 18.22, "r²SCAN+rVV10": {"site_without_the_guest": {"neighbours": "12 Cu at a mean 2.51 Å", "Voronoi_volume_A3": 11.2}, "guest_to_neighbours_A": {"Cu": [2.52, 2.52, 2.52, 2.55, 2.55, 2.55, 2.55, 2.55, 2.55, 2.62, 2.63, 2.63]}, "guest_Voronoi_volume_A3": 11.9, "largest_move_of_the_host_A": 0.16, "guest_Bader_charge_e": 1.4, "guest_Hirshfeld_moment_muB": 0.0, "segregation_energy_eV": -0.04}, "rev-vdW-DF2": {"guest_Hirshfeld_moment_muB": 0.0}, "RPBE+D4": {"guest_Hirshfeld_moment_muB": 0.0}}, {"form": "in place of Cu, 1.6 Å from the plane (the roomiest site)", "such_places_per_nm2": 18.22, "r²SCAN+rVV10": {"site_without_the_guest": {"neighbours": "9 Cu at a mean 2.51 Å, 1 N at a mean 3.13 Å and 6 B at a mean 3.85 Å", "Voronoi_volume_A3": 13.8}, "guest_off_that_site_A": 0.41, "guest_to_neighbours_A": {"N": [2.42], "Cu": [2.58, 2.58, 2.58, 2.58, 2.58, 2.58, 2.8, 2.8, 2.8], "B": [3.01, 3.02, 3.02]}, "guest_Voronoi_volume_A3": 14.1, "largest_move_of_the_host_A": 0.29, "guest_Bader_charge_e": 1.37, "guest_Hirshfeld_moment_muB": 0.0, "segregation_energy_eV": 0.06}}, {"form": "on a site of Cu, whose atom it has pushed into a hole, 3.6 Å from the plane", "such_places_per_nm2": 18.22, "r²SCAN+rVV10": {"site_without_the_guest": {"neighbours": "12 Cu at a mean 2.51 Å", "Voronoi_volume_A3": 11.2}, "guest_to_neighbours_A": {"Cu": [2.52, 2.52, 2.53, 2.54, 2.54, 2.55, 2.55, 2.55, 2.55, 2.61, 2.64, 2.64]}, "guest_Voronoi_volume_A3": 11.9, "largest_move_of_the_host_but_for_the_pushed_atom_A": 0.37, "guest_Bader_charge_e": 1.39, "guest_Hirshfeld_moment_muB": 0.0, "segregation_energy_eV": 1.25}}, {"form": "interstitial, on the plane", "such_places_per_nm2": 18.22, "r²SCAN+rVV10": {"nearest_site_of_the_clean_cell_A": 2.12, "guest_to_neighbours_A": {"N": [2.33, 2.33, 2.33], "Cu": [2.39, 2.39, 2.39], "B": [2.4, 2.4, 2.4]}, "guest_Voronoi_volume_A3": 13.5, "largest_move_of_the_host_A": 0.33, "guest_Bader_charge_e": 1.29, "guest_Hirshfeld_moment_muB": 1.31, "segregation_energy_eV": 1.25}}], "lowest_form": {"segregation_energy_eV": {"r²SCAN+rVV10": -0.04, "rev-vdW-DF2": -0.04, "RPBE+D4": -0.17}, "agreement": "In RPBE+D4 the interface binds the guest. In r²SCAN+rVV10 and rev-vdW-DF2 the value is within 0.05 eV of zero. They span 0.13 eV, or 76% of the largest."}, "cohesion": {"method": "The cell is parted between its two materials by 13 Å of vacuum, with a dipole correction, and relaxed. The change in the work of separation is the guest's energy on the faces less that in its lowest form at the interface (Rice and Wang's measure), so a positive one strengthens it and a negative one embrittles it. This is ideal brittle parting, with no plasticity, and it matters only as far as the guest gathers there. r²SCAN+rVV10 relaxed 3 of the potential's forms on the faces. The two materials stay joined at the cell's second interface.", "lab_check": "This sort missed its lab check, of the sign of a guest's effect on adhesion. With the guest in the lowest form that counted on either face, r²SCAN (in some cases r²SCAN+rVV10) had the right sign in 12 of 13 cases where it lowers a measured adhesion, and in 6 of 11 where it raises one (3 of 11 before we found values on oxides' faces unsound, and stopped counting them). With the guest kept on the wire's face those were 9 of 13 and 9 of 11. Most of the measurements are loose, and a bare face can be far more reactive than a real one.", "doubts": ["Some of these results are doubtful; see the notes after them."], "with_the_guest_on_the_face_of_the_wire": {"form": "in place of Cu, 1.9 Å beneath the outermost plane of the face of Cu", "r²SCAN+rVV10": {"site_without_the_guest": {"neighbours": "12 Cu at a mean 2.51 Å", "Voronoi_volume_A3": 11.2}, "guest_to_neighbours_A": {"Cu": [2.52, 2.52, 2.52, 2.55, 2.55, 2.55, 2.55, 2.55, 2.55, 2.63, 2.63, 2.63]}, "guest_Voronoi_volume_A3": 11.9, "largest_move_of_the_host_A": 0.15, "guest_Bader_charge_e": 1.4, "guest_Hirshfeld_moment_muB": 0.0, "change_in_work_function_eV": 0.0, "segregation_energy_eV": -0.02}, "rev-vdW-DF2": {"guest_Hirshfeld_moment_muB": 0.0}, "RPBE+D4": {"guest_Hirshfeld_moment_muB": 0.0}, "change_in_work_of_separation_eV_per_guest": {"r²SCAN+rVV10": 0.02, "rev-vdW-DF2": 0.02, "RPBE+D4": 0.07}, "at_this_coverage": {"r²SCAN+rVV10": {"J_m2": 0.0, "percent_of_the_clean_work": 0.9}}, "agreement": "In RPBE+D4 it raises the work of separation of the interface. In r²SCAN+rVV10 and rev-vdW-DF2 the value is within 0.05 eV of zero. They span 0.05 eV, or 71% of the largest."}, "with_the_guest_on_the_face_of_the_other_material": {"form": "added, 2.0 Å beyond the outermost plane of the face of BN", "r²SCAN+rVV10": {"guest_to_neighbours_A": {"N": [2.46, 2.47, 2.47], "B": [2.5, 2.5, 2.51]}, "largest_move_of_the_host_A": 0.03, "guest_Bader_charge_e": 0.49, "guest_Hirshfeld_moment_muB": 3.1, "change_in_work_function_eV": -0.31, "segregation_energy_eV": 3.78}, "rev-vdW-DF2": {"guest_Hirshfeld_moment_muB": 3.06}, "RPBE+D4": {"guest_Hirshfeld_moment_muB": 3.06}, "change_in_work_of_separation_eV_per_guest": {"r²SCAN+rVV10": 3.83, "rev-vdW-DF2": 4.26, "RPBE+D4": 3.38}, "at_this_coverage": {"r²SCAN+rVV10": {"J_m2": 0.93, "percent_of_the_clean_work": 175.8}}, "agreement": "The methods agree on the sign. In r²SCAN+rVV10, rev-vdW-DF2 and RPBE+D4 it raises the work of this parting, which isn't the easiest. They span 0.88 eV, or 21% of the largest."}, "notes_on_the_results": {"doubts": ["In RPBE+D4, on the faces, the program questioned a state or an energy (dispersion_reference_change)."]}}, "structure": {"about": "The lowest form at the interface, relaxed in r²SCAN+rVV10, in Å, from the guest outwards. The interface is normal to z.", "cell": [[7.552, 4.36, 0.0], [-7.552, 4.36, 0.0], [-1.259, 0.727, 21.776]], "atoms": "Ti 0.00 0.00 0.00; Cu 1.28 -0.74 2.05; Cu 0.00 1.47 2.05; Cu -1.28 -0.73 2.05; Cu -1.27 2.21 -0.11; Cu -2.55 -0.01 -0.11; Cu 2.55 -0.01 -0.11; Cu 1.28 -2.20 -0.11; Cu -1.28 -2.20 -0.11; Cu 1.27 2.21 -0.11; Cu -1.26 0.73 -2.18; Cu 0.00 -1.46 -2.18; Cu 1.27 0.73 -2.18; Cu 2.50 1.45 1.91; Cu 0.00 -2.89 1.91; Cu -2.51 1.45 1.91; Cu -2.51 -1.45 -2.17; Cu 0.00 2.90 -2.17; Cu 2.52 -1.45 -2.17; Cu 3.79 -0.74 1.92; Cu -1.26 3.66 1.92; Cu -3.80 -0.74 1.92; Cu 3.77 2.18 -0.12; Cu 0.00 -4.36 -0.12; Cu 3.78 -2.18 -0.12; Cu -3.78 0.73 -2.18; Cu 1.26 -3.64 -2.18; Cu 3.78 0.73 -2.18; Cu -1.26 -0.73 -4.23; Cu 0.00 1.45 -4.23; Cu 1.26 -0.73 -4.23; B 0.00 0.00 4.99; Cu 5.03 0.00 -0.13; Cu -5.03 0.00 -0.13; Cu -2.52 1.46 -4.24; Cu 0.00 -2.92 -4.24; Cu 2.53 1.46 -4.24; N 0.00 1.45 5.01; N -1.26 -0.73 5.01; N 1.26 -0.73 5.01; Cu 5.02 1.45 1.92; Cu -5.02 1.45 1.92; B -1.26 2.18 5.02; B -2.52 0.00 5.02; B 1.26 2.18 5.02; B -1.26 -2.18 5.02; B 2.52 0.00 5.02; B 1.26 -2.18 5.02; Cu -5.03 -1.46 -2.18; Cu 5.03 -1.45 -2.18; Cu -3.77 -0.72 -4.23; Cu -2.51 -2.91 -4.23; Cu 1.26 3.63 -4.23; Cu 2.52 -2.91 -4.23; Cu 3.77 -0.73 -4.23; N -2.52 1.45 5.03; N 2.52 1.45 5.03; N 0.00 -2.91 5.03; Cu 0.00 0.00 -6.29; N -1.26 3.63 5.04; N 1.26 3.63 5.04; N -3.77 -0.73 5.04; N 3.78 -0.73 5.04; Cu -6.30 -0.71 1.92; B 0.00 4.36 5.03; B -3.77 2.18 5.03; B 3.78 2.18 5.03; Cu 6.30 0.72 -2.18; Cu -2.52 0.00 -6.29; Cu -1.26 2.18 -6.29; Cu 1.26 -2.18 -6.29; Cu 2.52 0.00 -6.29; Cu -1.26 -2.18 -6.29; Cu 1.26 2.18 -6.29; B -5.03 0.00 5.03; B 5.04 0.00 5.03; N -5.03 1.45 5.04; N 5.04 1.45 5.04; Cu 6.29 -0.73 -4.23; Cu -3.77 -2.18 -6.30; Cu 3.77 -2.18 -6.29; Cu -5.03 0.00 -6.29; Cu 5.04 0.00 -6.29; N 0.01 0.00 8.28; B 0.01 1.45 8.29; B -1.25 -0.73 8.29; B 1.26 -0.73 8.29; Cu -1.25 0.72 -8.34; Cu 0.01 -1.46 -8.34; Cu 1.26 0.72 -8.34; N -2.51 0.00 8.28; N -1.25 2.18 8.28; N -1.25 -2.18 8.28; N 1.26 2.18 8.28; N 1.26 -2.18 8.28; N 2.52 0.00 8.28; B -2.51 1.45 8.29; B 0.01 -2.91 8.29; B 2.52 1.45 8.29; Cu -2.51 -1.46 -8.34; Cu 0.01 2.90 -8.34; Cu 2.52 -1.46 -8.34; B -1.25 3.63 8.29; B -3.77 -0.73 8.29; B 1.26 3.63 8.29; B 3.78 -0.73 8.29; Cu -3.77 0.72 -8.34; Cu -1.25 -3.64 -8.34; Cu 2.52 2.90 -8.34; Cu 1.27 -3.64 -8.34; Cu 3.78 0.72 -8.34; N -3.77 2.18 8.28; N 3.78 2.18 8.28; N -5.03 0.00 8.28; N 5.04 0.00 8.28; B -5.03 1.45 8.29; B 5.04 1.45 8.29; Cu 7.55 -0.01 -6.30; Cu 5.04 -1.46 -8.34; Cu -1.25 -0.73 -10.37; Cu 0.01 1.45 -10.37; Cu 1.26 -0.73 -10.37; Cu -2.51 1.45 -10.37; Cu 0.01 -2.91 -10.37; Cu 2.52 1.45 -10.37; Cu -3.77 -0.73 -10.37; Cu 2.52 -2.91 -10.37; Cu 3.78 -0.73 -10.37; N -7.55 0.00 8.28; Cu 5.04 1.45 -10.37; Cu -6.29 -0.73 -10.37; Cu 6.30 -0.73 -10.37"}, "run_times": ["r²SCAN+rVV10 stresses of the perfect crystal, for its lattice, in the DFT code (1 atoms): 5 s on 16 vCPUs (AMD EPYC).", "relaxations with the learned potential PET-MAD, which propose the guest's sites, 3 runs (108 to 132 atoms): 104 to 285 s each on 16 vCPUs (AMD EPYC).", "r²SCAN+rVV10 relaxation, 8 runs (108 to 132 atoms): 99 to 699 s each on 8 vCPUs (AMD EPYC, AMD EPYC 9755, Intel Xeon).", "r²SCAN+rVV10 single point, with a search for lower electronic states, in the DFT code, 3 runs (108 to 132 atoms): 608 to 1,107 s each on 16 vCPUs (Intel Xeon, Intel Xeon Platinum 8488C).", "rev-vdW-DF2 stresses of the perfect crystal, for its lattice, in the DFT code (1 atoms): 6 s on 16 vCPUs (AMD EPYC).", "rev-vdW-DF2 single point, with a search for lower electronic states, in the DFT code, 6 runs (108 to 133 atoms): 23 to 48 s each on one H100.", "rev-vdW-DF2 single point, with a search for lower electronic states, in the DFT code (108 atoms): 297 s on 16 vCPUs (AMD EPYC).", "RPBE+D4 stresses of the perfect crystal, for its lattice, in the DFT code (1 atoms): 6 s on 16 vCPUs (AMD EPYC).", "RPBE+D4 single point, with a search for lower electronic states, in the DFT code, 6 runs (108 to 133 atoms): 21 to 58 s each on one H100.", "RPBE+D4 single point, with a search for lower electronic states, in the DFT code (108 atoms): 388 s on 16 vCPUs (Intel Xeon).", "r²SCAN+rVV10 relaxation, 4 runs (132 to 133 atoms): 312 to 1,655 s each on 16 vCPUs (Intel Xeon, Intel Xeon 6975P-C, Intel Xeon Platinum 8488C).", "r²SCAN+rVV10 single point, with a search for lower electronic states, in the DFT code, 7 runs (132 to 133 atoms): 29 to 89 s each on one H100.", "r²SCAN+rVV10 relaxation, 3 runs (132 to 133 atoms): 19 to 65 s each on one H100."]}